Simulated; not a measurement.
{"material": "amorphous SiO₂/largely crystalline HfO₂ with an oxide layer of 75% Dy and 25% Tl", "family": "dipole layers between amorphous silica and largely crystalline hafnia", "design": {"dopant": "Tl", "codopant": "Dy", "share": 75}, "added_cations_1e14_per_cm2": {"Dy": 5.44, "Tl": 1.81}, "method": "Learned potentials made this structure. NEP89 quenched the two films, and PET-MAD relaxed them, and then, with every mass set to 25 u, melted the middle of the stack at 5000 K, held it at 3200 K for 4.5 ps, cooled it to 1400 K in 9 ps and then to 100 K, and relaxed it. r²SCAN in our DFT code at 500 eV (PAW, Γ point, dipole correction) then relaxed it for up to 12 steps, towards 0.12 eV/Å. Atoms tagged 0 stayed where the potentials put them, and those tagged 2 moved as one body. The undoped stacks' and crystalline oxides' values were calculated beforehand in our DFT code, with the same PAW files. A threshold shift is the vacuum step of a blank, which is the same stack with a layer of HfO₂, less this stack's. The learned potential is poor for open 4f shells, so it melted Y in place of Dy, and only the DFT relaxation tells the two apart. There Dy is trivalent, with its 4f electrons held in the core, so their levels are left out of the gap.", "check_against_measurements": "This method missed its check: for six elements, differences between mean shifts were 0.32 V off, where 0.25 was allowed and predicting no change gives 0.44. That supports a large change's direction, and not its size. The other quantities are unchecked. Measured with Dy alone, in other stacks: about −0.25 V from a 1 nm cap, of which an unknown share reached the interface (Van Elshocht et al., Journal of Vacuum Science and Technology B 27, 209, 2009). No measured shift was compared for Tl.", "limits": "There is no silicon channel, gate metal or fixed charge, and the layer was put at the interface by hand. The potentials have no explicit long-range electrostatics. PET-MAD's energies favour large dipoles more than r²SCAN's do, so it probably exaggerates differences between layers. The slab's free faces can set its gap. The melt's height is fixed by an assumed volume for each oxide, which the added thickness mostly repeats.", "note": "This is one small glass. Its step scatters from glass to glass by 0.6 to 1.2 V, depending on the layer, so only the mean of many is a prediction. A state's shares are as our DFT code divides it among the atoms, and another division would give other shares.", "caution": "Some of these results are doubtful; see the notes after them.", "zero_of_the_shifts": "The blank only adds HfO₂ to HfO₂, which should shift nothing, yet its vacuum step lies 0.26 ± 0.05 V from that of the stack with no layer, for an unknown cause. So the zero of these shifts is unsure by about that much, and those from the blank were mostly more negative than the measured ones.", "threshold_shift_of_all_cells_V": {"mean": -0.504, "standard_error": 0.078, "cells": 124, "mean_from_the_stack_with_no_layer": -0.222}, "r2SCAN": {"vacuum_step_hafnia_less_silica_eV": -0.627, "slab_gap_eV": 4.211, "highest_filled_state_shares": {"O": 0.94, "Si": 0.0, "Hf": 0.04, "Dy": 0.0, "Tl": 0.01}, "lowest_empty_state_shares": {"O": 0.51, "Si": 0.01, "Hf": 0.38, "Dy": 0.08, "Tl": 0.02}, "threshold_shift_V": -0.768, "largest_force_left_eV_per_angstrom": 0.542, "dopants": {"Dy": {"effective_coordination_number": 5.41, "oxygen_bond_angstrom": 2.271, "share_of_its_oxygens_on_Si": 0.6, "share_of_its_oxygens_on_Hf": 0.7}, "Tl": {"effective_coordination_number": 5.51, "oxygen_bond_angstrom": 2.821, "share_of_its_oxygens_on_Si": 0.83, "share_of_its_oxygens_on_Hf": 0.42}}, "Si_O_Si_bridges": 39, "oxygens_on_one_Si": 18, "O_O_bonds": 0}, "structure_from_the_learned_potentials": {"cell_angstrom": [10.5, 10.5, 29.0], "elements": "O O Si O Si O O O O O Si Si O O O O O O O Si O O Si O O O O O Si O O O O Si O Si O Si O O Si O O O Si O O O Si O Si Si Si Si Si O O O O O O O O O Si Si Si Si O Si O Si O O O Hf O O O O O O O Hf Hf O O O O O Hf Hf O O O O O O Hf Hf O O Hf O Hf O O Hf Hf O Hf Hf O O Hf O Hf O O Hf O O O O O O Hf O Hf O O Hf O O O Hf O Hf Hf O O Hf Hf O Dy Dy Dy O O O O Tl O O Dy O Tl O O O Dy Dy", "tags": "111011001000011111000100110010101011101010011011010000000011000001111111212212121112222111212211112111111221122112221222212122221122111211222112111111111111111111", "positions_angstrom": [[3.515, 3.075, 11.573], [10.18, 4.332, 9.325], [1.19, 0.706, 9.094], [2.556, 7.418, 8.617], [9.946, 3.651, 10.79], [9.261, 0.429, 13.838], [2.048, 0.667, 7.79], [3.734, 3.728, 5.857], [1.423, 9.707, 9.683], [0.396, 8.59, 7.573], [4.088, 7.032, 8.267], [5.14, 9.681, 6.738], [4.251, 5.845, 7.18], [7.471, 7.54, 12.252], [2.986, 1.722, 16.428], [8.781, 4.362, 11.694], [0.29, 7.554, 10.114], [10.444, 6.673, 12.623], [7.866, 5.01, 7.468], [4.957, 4.532, 6.541], [5.914, 10.472, 7.94], [8.071, 0.059, 9.424], [1.022, 4.642, 8.43], [4.654, 8.32, 7.477], [3.812, 9.571, 16.139], [6.425, 8.722, 10.015], [7.579, 8.41, 7.768], [7.849, 2.363, 8.207], [0.189, 10.125, 13.822], [9.134, 9.117, 5.696], [0.832, 3.605, 11.632], [1.551, 3.405, 7.519], [7.016, 4.336, 9.825], [1.189, 8.236, 8.921], [2.779, 3.974, 14.253], [0.72, 7.739, 11.715], [3.869, 5.658, 12.298], [7.139, 3.821, 8.287], [2.359, 7.573, 11.567], [9.204, 5.132, 5.325], [2.193, 3.298, 10.719], [6.347, 9.361, 5.662], [3.873, 10.435, 6.065], [2.189, 4.555, 9.616], [6.378, 8.545, 11.644], [7.524, 7.031, 5.581], [6.89, 2.341, 11.549], [10.223, 1.039, 8.495], [2.306, 0.413, 6.207], [1.792, 1.838, 10.074], [7.704, 5.474, 5.919], [7.001, 9.549, 8.763], [0.225, 5.644, 5.712], [2.143, 3.384, 5.977], [7.676, 8.526, 6.143], [5.615, 3.677, 7.758], [6.231, 4.824, 5.513], [2.024, 1.841, 5.473], [4.484, 6.637, 9.808], [9.308, 2.187, 10.514], [0.423, 7.21, 5.256], [0.58, 5.734, 7.306], [1.295, 9.807, 5.541], [1.266, 4.502, 5.148], [0.193, 8.676, 5.981], [3.867, 6.925, 11.332], [7.158, 3.884, 11.371], [8.812, 1.446, 9.149], [6.467, 4.713, 12.578], [5.332, 9.971, 16.661], [5.269, 4.377, 15.28], [5.769, 5.788, 15.917], [9.145, 6.897, 22.018], [9.765, 5.15, 17.729], [7.396, 9.649, 23.791], [5.648, 8.36, 23.411], [0.507, 8.166, 19.905], [2.15, 4.377, 21.828], [5.79, 8.81, 17.666], [3.899, 1.967, 23.85], [6.403, 9.987, 12.335], [6.419, 0.014, 15.584], [7.744, 2.379, 15.836], [9.152, 3.118, 23.416], [0.397, 0.533, 22.317], [5.653, 4.368, 21.831], [0.401, 1.967, 23.845], [3.808, 0.451, 20.141], [5.185, 0.78, 17.693], [7.331, 0.191, 20.168], [9.146, 8.361, 23.41], [0.39, 6.965, 18.272], [3.893, 9.651, 23.786], [7.397, 7.209, 23.838], [4.848, 6.993, 15.453], [1.686, 8.371, 17.399], [4.004, 5.6, 20.164], [7.366, 4.016, 18.192], [7.397, 5.778, 22.311], [8.934, 9.163, 19.699], [7.218, 8.169, 19.948], [2.228, 5.81, 18.019], [5.758, 4.805, 19.302], [0.415, 0.255, 20.255], [2.329, 4.625, 19.596], [3.894, 7.211, 23.837], [3.897, 4.406, 23.783], [2.126, 9.361, 19.79], [1.857, 10.274, 16.256], [0.393, 9.652, 23.782], [3.896, 5.78, 22.311], [8.517, 4.232, 16.371], [4.369, 3.386, 18.824], [7.401, 1.965, 23.852], [3.898, 0.533, 22.323], [0.399, 4.408, 23.779], [3.47, 1.649, 18.513], [5.651, 9.619, 21.833], [2.148, 6.899, 22.013], [5.652, 3.115, 23.418], [2.15, 1.647, 22.029], [9.932, 4.133, 15.003], [5.647, 6.893, 22.021], [0.43, 5.472, 20.036], [2.145, 9.623, 21.828], [9.15, 4.372, 21.828], [2.15, 3.119, 23.414], [5.65, 1.644, 22.036], [5.809, 9.442, 19.734], [0.232, 1.395, 16.572], [9.148, 1.648, 22.032], [7.399, 0.53, 22.324], [1.767, 2.783, 18.985], [1.941, 0.219, 18.254], [7.386, 5.52, 20.244], [2.146, 8.363, 23.407], [9.169, 0.043, 18.202], [0.116, 1.43, 18.685], [0.396, 5.782, 22.306], [7.402, 4.405, 23.786], [9.141, 9.622, 21.831], [9.019, 4.56, 19.571], [4.449, 3.929, 13.193], [0.398, 7.212, 23.833], [8.443, 6.016, 13.248], [7.13, 1.135, 13.252], [5.452, 2.33, 15.967], [7.413, 5.742, 15.529], [4.837, 8.065, 11.933], [9.406, 2.704, 19.438], [1.47, 0.643, 14.17], [2.283, 6.407, 14.377], [0.18, 9.372, 15.295], [5.211, 2.11, 13.863], [3.802, 7.447, 17.432], [0.489, 9.211, 12.498], [3.651, 0.162, 12.144], [5.478, 5.805, 17.574], [3.839, 8.413, 19.454], [9.199, 7.875, 18.124], [8.736, 0.315, 16.123], [1.226, 2.78, 15.013]]}, "structure_after_r2SCAN": {"cell_angstrom": [10.5, 10.5, 29.0], "elements": "O O Si O Si O O O O O Si Si O O O O O O O Si O O Si O O O O O Si O O O O Si O Si O Si O O Si O O O Si O O O Si O Si Si Si Si Si O O O O O O O O O Si Si Si Si O Si O Si O O O Hf O O O O O O O Hf Hf O O O O O Hf Hf O O O O O O Hf Hf O O Hf O Hf O O Hf Hf O Hf Hf O O Hf O Hf O O Hf O O O O O O Hf O Hf O O Hf O O O Hf O Hf Hf O O Hf Hf O Dy Dy Dy O O O O Tl O O Dy O Tl O O O Dy Dy", "tags": "111011001000011111000100110010101011101010011011010000000011000001111111212212121112222111212211112111111221122112221222212122221122111211222112111111111111111111", "positions_angstrom": [[3.49, 3.041, 11.558], [10.178, 4.292, 9.313], [1.163, 0.696, 9.073], [2.556, 7.418, 8.617], [9.912, 3.608, 10.759], [9.422, 0.679, 13.501], [2.048, 0.667, 7.79], [3.734, 3.728, 5.857], [1.404, 9.706, 9.665], [0.396, 8.59, 7.573], [4.088, 7.032, 8.267], [5.14, 9.681, 6.738], [4.251, 5.845, 7.18], [7.552, 7.658, 12.178], [3.225, 1.772, 16.084], [8.752, 4.321, 11.643], [0.29, 7.483, 10.04], [10.506, 6.667, 12.541], [7.866, 5.01, 7.468], [4.957, 4.532, 6.541], [5.914, 10.472, 7.94], [8.088, 0.038, 9.412], [1.022, 4.642, 8.43], [4.654, 8.32, 7.477], [3.919, 9.695, 15.634], [6.37, 8.768, 10.005], [7.579, 8.41, 7.768], [7.849, 2.363, 8.207], [0.275, 10.256, 13.447], [9.134, 9.117, 5.696], [0.789, 3.537, 11.659], [1.551, 3.405, 7.519], [7.021, 4.407, 9.786], [1.189, 8.236, 8.921], [2.617, 3.975, 14.112], [0.752, 7.724, 11.611], [3.844, 5.636, 12.255], [7.139, 3.821, 8.287], [2.392, 7.6, 11.488], [9.204, 5.132, 5.325], [2.183, 3.278, 10.706], [6.347, 9.361, 5.662], [3.873, 10.435, 6.065], [2.157, 4.556, 9.643], [6.388, 8.608, 11.639], [7.524, 7.031, 5.581], [6.791, 2.368, 11.402], [10.21, 1.042, 8.449], [2.306, 0.413, 6.207], [1.733, 1.847, 10.049], [7.704, 5.474, 5.919], [7.001, 9.549, 8.763], [0.225, 5.644, 5.712], [2.143, 3.384, 5.977], [7.676, 8.526, 6.143], [5.615, 3.677, 7.758], [6.231, 4.824, 5.513], [2.024, 1.841, 5.473], [4.505, 6.638, 9.794], [9.306, 2.134, 10.512], [0.423, 7.21, 5.256], [0.58, 5.734, 7.306], [1.295, 9.807, 5.541], [1.266, 4.502, 5.148], [0.193, 8.676, 5.981], [3.899, 6.925, 11.325], [7.1, 3.909, 11.316], [8.807, 1.428, 9.13], [6.436, 4.75, 12.506], [5.417, 10.0, 16.247], [5.191, 4.427, 15.169], [5.688, 5.908, 15.618], [8.983, 7.202, 21.524], [9.536, 5.808, 17.29], [7.233, 9.954, 23.297], [5.486, 8.665, 22.917], [0.3, 8.534, 19.344], [1.988, 4.682, 21.334], [5.747, 8.77, 17.221], [3.737, 2.272, 23.356], [6.392, 10.058, 12.316], [6.631, 0.092, 15.346], [7.915, 2.582, 15.407], [8.99, 3.423, 22.922], [0.235, 0.838, 21.823], [5.491, 4.673, 21.337], [0.239, 2.272, 23.351], [3.681, 0.674, 19.707], [5.256, 0.661, 17.46], [7.171, 0.568, 19.719], [8.984, 8.666, 22.916], [0.227, 7.52, 17.649], [3.731, 9.956, 23.292], [7.235, 7.514, 23.344], [4.754, 7.055, 15.065], [1.748, 8.74, 17.003], [3.803, 5.675, 19.616], [7.376, 4.203, 17.749], [7.235, 6.083, 21.817], [8.854, 9.773, 19.195], [7.292, 8.591, 19.341], [1.963, 6.195, 17.574], [5.624, 4.922, 18.918], [0.276, 0.59, 19.736], [1.995, 4.997, 19.136], [3.732, 7.516, 23.343], [3.735, 4.711, 23.289], [2.052, 9.639, 19.301], [2.04, 10.57, 15.777], [0.231, 9.957, 23.288], [3.734, 6.085, 21.817], [8.519, 4.453, 16.032], [4.839, 3.314, 18.106], [7.239, 2.27, 23.358], [3.736, 0.838, 21.829], [0.237, 4.712, 23.285], [3.525, 1.865, 18.06], [5.489, 9.924, 21.339], [1.986, 7.204, 21.519], [5.49, 3.42, 22.924], [1.988, 1.952, 21.535], [9.84, 4.523, 14.549], [5.485, 7.198, 21.527], [0.233, 5.913, 19.641], [1.983, 9.928, 21.334], [8.988, 4.677, 21.334], [1.988, 3.424, 22.92], [5.488, 1.949, 21.542], [5.714, 9.742, 19.204], [0.349, 1.607, 16.04], [8.986, 1.952, 21.538], [7.237, 0.835, 21.83], [1.96, 3.125, 18.499], [1.904, 0.523, 17.815], [7.201, 5.849, 19.755], [1.984, 8.668, 22.913], [8.97, 0.838, 17.84], [0.201, 1.8, 18.126], [0.234, 6.087, 21.812], [7.24, 4.71, 23.292], [8.979, 9.927, 21.337], [8.914, 5.024, 19.118], [4.412, 3.925, 13.22], [0.236, 7.516, 23.339], [8.47, 6.042, 13.108], [7.178, 1.261, 13.18], [5.799, 2.47, 16.019], [7.321, 5.861, 15.204], [4.881, 8.041, 11.948], [9.807, 3.341, 18.864], [1.588, 0.751, 13.687], [2.098, 6.374, 14.274], [0.288, 9.524, 14.914], [5.293, 2.192, 13.852], [3.74, 7.628, 17.006], [0.432, 9.238, 12.204], [3.826, 0.239, 11.958], [5.392, 6.0, 17.256], [3.765, 8.663, 19.035], [9.286, 8.862, 17.207], [8.946, 0.132, 15.828], [0.837, 2.915, 14.194]]}, "notes_on_the_results": {"known_limit": "Where our DFT code holds a lanthanide's 4f shell in the core, it uses pslibrary's PAW files with an added f projector. That projector was set by agreement with VASP, so a repeat in VASP isn't wholly independent. "}, "run_times": ["melt and quench of 2 cells with the learned potential PET-MAD, 64 runs (162 atoms): 2,609 to 7,715 s each on 4 vCPUs (AMD EPYC, Intel Xeon).", "r²SCAN relaxation in our DFT code, 124 runs (162 atoms): 99 to 851 s each on 16 vCPUs (AMD EPYC, Intel Xeon).", "HSE06 single point in our DFT code, 4 runs (162 atoms): 441 to 795 s each on 16 vCPUs (AMD EPYC, Intel Xeon)."]}